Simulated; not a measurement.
{"formula": "Ba", "space_group": "Im-3m", "property": "relaxed structure and ground state", "method": {"name": "rVV10", "program": "VASP 6.6.1", "in_general": "The crystal is relaxed with density functional theory in VASP, a plane-wave PAW code, using rVV10, a nonlocal van der Waals functional, with spin. DFT starts from a learned potential's guess (PET-MAD or PET-OMat) where that lies near the starting structure, and from the starting structure too where the guess goes far. A few collinear magnetic orders are tried wherever a moment survives, and the relaxation keeps the starting symmetry unless such an order lowers it. All this is at 0 K, for perfectly ordered crystals, without zero-point energy, spin–orbit coupling or a Hubbard U. VASP gives the energies, forces and stresses, and our own optimiser moves the atoms and the cell, with the stress corrected for the finite cutoff."}, "structure": {"cell": {"a": 4.928}, "sites": [["Ba", "2a", 0, 0, 0]], "relaxed_in": "rVV10", "starting_structure": "a measured one from the Crystallography Open Database", "before_relaxation": {"space_group": "Im-3m", "cell": {"a": 5.025}, "sites": [["Ba", "2a", 0, 0, 0]]}}, "values": {"volume_Å3_per_atom": 59.84, "density_g_per_cm3": 3.81, "formation_energy_eV_per_atom": 0.0, "band_gap_eV": 0.0, "magnetic_order": "none"}, "measured": ["Measured at 300 K: a = 5.025 Å (Wyckoff, Crystal Structures, volume 1, 1963; COD 9008529). The relaxed volume is 5.7% smaller."], "notes_on_the_results": {"notes": ["Relaxed Ba: space group Im-3m, 1 atom in the primitive cell, 59.84 Å³ per atom, 3.81 g/cm³", "Neighbours: Ba has 14 Ba (8 at 4.27 and 6 at 4.93 Å).", "Formation energy: 0.000 eV per atom, from bcc Ba (space group Im-3m).", "Magnetism: no moments survive from a start with parallel spins.", "Band gap (rVV10): none, so it is a metal. The density of states at the Fermi level, averaged over about 0.1 eV, is 1.21 per eV per atom."]}, "run_times": {"this_calculation": ["VASP, rVV10 single point (1 atom, 4×4×4 k-mesh, spin-polarised, light settings): 10 s on 16 vCPUs (AMD EPYC).", "The learned potential PET-OMat, finite-difference Hessian to precondition DFT's relaxation, 2 runs (1 atom): 9 to 10 s each on 4 vCPUs (AMD EPYC).", "VASP, rVV10 relaxation, 2 runs (1 atom): 38 s (13×13×13 k-mesh, 3 steps) and 40 s (9×9×9 k-mesh, 4 steps) on 16 vCPUs (Intel Xeon).", "VASP, rVV10 single point with band energies (1 atom, 9×9×9 k-mesh, bands at 72 k-points): 17 s on 16 vCPUs (Intel Xeon).", "Together these used 29 vCPU-minutes."]}}